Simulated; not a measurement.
{"formula": "Cu2NiSn", "space_group": "Fm-3m", "property": "relaxed structure and ground state", "method": {"name": "HSEsol", "program": "dft", "in_general": "The crystal is relaxed with density functional theory in a plane-wave PAW code, using HSEsol, a hybrid of PBEsol with a quarter of exact exchange at short range, with spin. DFT starts from a learned potential's guess (PET-MAD or PET-OMat) where that lies near the starting structure, and from the starting structure too where the guess goes far. A few collinear magnetic orders are tried wherever a moment survives, and the relaxation keeps the starting symmetry unless such an order lowers it. All this is at 0 K, for perfectly ordered crystals, without zero-point energy, spin–orbit coupling, a Hubbard U or long-range dispersion forces. Here r²SCAN relaxes each crystal first and searches its magnetic orders. HSEsol then relaxes it again on a coarser k-mesh, and its energy is corrected to the usual mesh by the change that r²SCAN shows between the two. In HSE06, where we tested it, that leaves an error of about 2 meV per atom in an insulator, and up to 20 in a metal. Where both functionals give a crystal no moments and a gap of over 0.15 eV, and r²SCAN shows that the coarser mesh displaces its structure, that is corrected in the same way.", "caveats": ["Elemental Ni's magnetic order and energy are in doubt, since its d orbitals have several states. In our tests in HSE06, a ferromagnet of lower symmetry lay 0.05 eV per atom below the cubic one that was compared.", "HSEsol keeps HSE06's screening length, which HSE06's authors chose partly by its agreement with 13 solids' measured band gaps."]}, "notes": ["HSEsol began from r²SCAN's result, and ran on a coarser k-mesh. Its energy is corrected to the usual mesh by the change that r²SCAN shows between the two, which in a metal leaves it uncertain by 5 to 20 meV per atom.", "Elemental Ni's magnetic order and energy are in doubt, since its d orbitals have several states. In our tests in HSE06, a ferromagnet of lower symmetry lay 0.05 eV per atom below the cubic one that was compared."], "values": {"volume_Å3_per_atom": 13.24, "density_g_per_cm3": 9.55, "formation_energy_eV_per_atom": -0.024, "band_gap_eV": 0.0, "magnetic_order": "none"}, "structure": {"cell": {"a": 5.961}, "sites": [["Cu", "8c", 0.25, 0.25, 0.25], ["Ni", "4a", 0, 0, 0], ["Sn", "4b", 0.5, 0.5, 0.5]], "relaxed_in": "HSEsol", "starting_structure": "a calculated one from the Materials Project", "before_relaxation": {"space_group": "Fm-3m", "cell": {"a": 6.051}, "sites": [["Cu", "8c", 0.25, 0.25, 0.25], ["Ni", "4a", 0, 0, 0], ["Sn", "4b", 0.5, 0.5, 0.5]]}}, "notes_on_the_results": {"notes": ["Relaxed Cu₂NiSn: space group Fm-3m, 4 atoms in the primitive cell, 13.24 Å³ per atom, 9.55 g/cm³", "Neighbours: Cu has 4 Sn at 2.58 Å, 4 Ni at 2.58 Å and 6 Cu at 2.98 Å. Ni has 8 Cu at 2.58 Å and 6 Sn at 2.98 Å. Sn has 8 Cu at 2.58 Å and 6 Ni at 2.98 Å.", "Formation energy: −0.024 eV per atom, from fcc Cu (space group Fm-3m), ferromagnetic fcc Ni (space group Fm-3m) and grey Sn (space group Fd-3m).", "Magnetism: no moments. No lower state with moments came from a search in r²SCAN, or from a start with high spins in HSEsol.", "r²SCAN had relaxed the crystal to 13.49 Å³ per atom.", "Band gap (HSEsol): none, so it is a metal."]}, "run_times": {"this_calculation": ["The learned potential PET-OMat, first guess at the structure, which DFT may not use (4 atoms): 7 s on 4 vCPUs (Intel Xeon).", "r²SCAN single point, 10 runs: from 2 s (4 atoms, 432 k-points) to 8 s (8 atoms, 432 k-points, spin-polarised, light settings) on 4 vCPUs (AMD EPYC), summing to 41 s.", "r²SCAN relaxation, 2 runs (4 atoms): 4 s (9×9×9 k-mesh, 5 steps) and 7 s (16×16×16 k-mesh, 4 steps) on 4 vCPUs (AMD EPYC).", "HSEsol single point, 3 runs (4 atoms, 432 k-points): from 27 s to 45 s (spin-polarised) on 16 vCPUs, summing to 1.9 min.", "HSEsol relaxation (4 atoms, 432 k-points, 4 steps): 93 s on 16 vCPUs (Intel Xeon).", "Together these used 60 vCPU-minutes."]}}